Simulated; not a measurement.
{"formula": "Ba3Ga2O6", "space_group": "I4/mmm", "property": "Seebeck coefficient against doping and temperature", "of": {"carriers": "electrons"}, "method": {"name": "Boltzmann equation at a constant relaxation time, on r²SCAN's bands with spin–orbit coupling", "program": "The DFT code and BoltzTraP2 26.3.1", "known_error": "In our only tests with gaps over 1 eV in r²SCAN, on three oxides and TiCoSb, whose gaps reach 2.2 eV, it fell short of all 14 measured coefficients, typically by a third. Our checks add no k-points between the lines that a note describes, so a value can occasionally be off by several times what they show, above all where many bands cross near an edge, as in a supercell."}, "notes": ["Each mass is that of one parabolic band with as many electrons and the same conductivity or Seebeck coefficient.", "The values without an axis are for grains of all orientations side by side.", "While one sign of carrier conducts, the coefficient depends on how the relaxation time changes with energy, and not on its length. The second set of values has scattering in proportion to the density of states, which in doped crystals missed measurements by more, nearly always falling short, and sometimes had the wrong sign.", "The highest power factor is sought among the dopings of 10¹⁷ to 10²¹ per cm³ that give the coefficient the carriers' own sign, and leave the Fermi level within 0.5 eV of the gap.", "Doping only moves the Fermi level in the static crystal's bands, which is crude at 10²¹ per cm³. Phonon drag and polarons are left out, and whether the crystal can be so doped or so heated isn't calculated.", "The remaining notes are on the crystal's structure and ground state.", "The gap in r²SCAN is typically 20 to 30% too narrow, by our tests."], "caution": "Some of these results are doubtful; see the notes after them.", "values": {"net_doping_per_cm3": [1e+18, 1e+19, 1e+20, 1e+21], "seebeck_coefficient_microvolt_per_K": {"300 K": [-395, -207, -73, null], "600 K": [-493, -298, -126, null], "900 K": [-546, -349, -164, null]}, "seebeck_coefficient_with_scattering_by_density_of_states_microvolt_per_K": {"300 K": [-339, -153, -42, null], "600 K": [-434, -241, -91, null], "900 K": [-495, -300, -131, null]}, "seebeck_coefficient_by_axis_microvolt_per_K": {"a": {"300 K": [-398, -210, -77, null], "600 K": [-498, -304, -131, null], "900 K": [-551, -354, -168, null]}, "c": {"300 K": [-372, -181, -17, null], "600 K": [-438, -240, -48, null], "900 K": [-471, -273, -74, null]}}, "conductivity_over_relaxation_time_1e18_per_ohm_m_s": {"300 K": [0.067, 0.65, 5.6, null], "600 K": [0.06, 0.59, 5.4, null], "900 K": [0.056, 0.55, 5.2, null]}, "conductivity_over_relaxation_time_by_axis_1e18_per_ohm_m_s": {"a": {"300 K": [0.087, 0.86, 7.9, null], "600 K": [0.082, 0.81, 7.7, null], "900 K": [0.078, 0.77, 7.4, null]}, "c": {"300 K": [0.025, 0.23, 1.1, null], "600 K": [0.017, 0.16, 0.89, null], "900 K": [0.011, 0.11, 0.68, null]}}, "undoped_seebeck_coefficient_microvolt_per_K": {"900 K": -498}, "undoped_seebeck_coefficient_with_scattering_by_density_of_states_microvolt_per_K": {"900 K": -780}, "undoped_seebeck_coefficient_by_axis_microvolt_per_K": {"a": {"900 K": -481}, "c": {"900 K": -785}}, "undoped_conductivity_over_relaxation_time_1e18_per_ohm_m_s": {"900 K": 0.0016}, "undoped_conductivity_over_relaxation_time_by_axis_1e18_per_ohm_m_s": {"a": {"900 K": 0.0023}, "c": {"900 K": 0.00027}}, "undoped_carriers_of_each_sign_per_cm3": {"900 K": 2.4e+16}, "fermi_level_above_the_conduction_band_bottom_eV": {"300 K": [-0.05, 0.02, 0.15, null], "600 K": [-0.16, -0.04, 0.13, null], "900 K": [-0.3, -0.12, 0.1, null]}, "conductivity_mass_in_electron_masses": {"300 K": [0.42, 0.43, 0.5, null], "600 K": [0.47, 0.47, 0.52, null], "900 K": [0.51, 0.51, 0.55, null]}, "seebeck_mass_in_electron_masses": {"300 K": [0.46, 0.47, 0.54, null], "600 K": [0.5, 0.5, 0.52, null], "900 K": [0.5, 0.5, 0.5, null]}, "highest_power_factor_over_relaxation_time_1e10_W_per_m_K2_s": {"300 K": 3.3, "600 K": 8.7, "900 K": 14}, "doping_at_that_power_factor_per_cm3": {"300 K": 4e+19, "600 K": 8e+19, "900 K": 1e+20}, "seebeck_coefficient_at_that_power_factor_microvolt_per_K": {"300 K": -116, "600 K": -144, "900 K": -158}, "gap_of_these_bands_eV": 1.38}, "structure": {"cell": {"a": 3.962, "c": 21.65}, "sites": [["Ba", "2a", 0, 0, 0], ["Ba", "4e", 0, 0, 0.182], ["Ga", "4e", 0, 0, 0.3947], ["O", "4e", 0, 0, 0.3084], ["O", "8g", 0, 0.5, 0.0873]], "relaxed_in": "r²SCAN", "starting_structure": "a calculated one from the Open Quantum Materials Database"}, "ground_state": {"method": "r²SCAN", "program": "dft", "energy_above_hull_meV_per_atom": 80, "magnetic_order": "none"}, "notes_on_the_results": {"notes": ["The bands have a gap of 1.38 eV, against a gap of 1.38 eV without spin–orbit coupling.", "Within 0.3 eV of their bottom, the conduction bands have minima at Γ (one valley).", "The sums count the calculated bands' states within 1.2 eV of the band edges, with BoltzTraP2's limit on the Fermi function's argument (fd._FD_XMAX) set to 60. For the second set, our script finds the mean squared velocity at each energy in bins of 0.005 meV, on up to eight randomly shifted k-meshes.", "BoltzTraP2 interpolated the bands from 444 k-points that symmetry leaves distinct, and misses further points near the edges by about 1 meV. The crystal's lattice planes lie up to 10.8 Å apart, so each k-point near a band edge was put on a line of 16 across the zone, at right angles to those planes. As a check, the sums were repeated with lines of half as many, and with a Fourier series that is smoother from one line to the next, each time with other random shifts. That changes the given tables of Seebeck coefficients and conductivities by 1% or less, with a coefficient's size taken as at least 86 μV/K and at most 500.", "The undoped values hang on the gap, and the coefficient above all on the assumption that electrons and holes have the same relaxation time. At 900 K they hold only for a perfect crystal, since a real one's defects can outnumber so few carriers. At 300 and 600 K so few carriers cross the gap that they aren't given.", "A null Seebeck coefficient at one doping is where the Fermi level would lie over 0.5 eV beyond the gap, which wasn't calculated."]}, "run_times": {"this_property": ["r²SCAN+SOC single point with band energies, 3 runs (11 atoms, 64 k-points): from 8 s (bands at 23 k-points) to 19 s (bands at 108 k-points) on 16 vCPUs (AMD EPYC), summing to 38 s.", "r²SCAN+SOC single point with band energies, 2 runs (11 atoms, 64 k-points, bands at 162 k-points): 2.7 min each on 4 vCPUs (Intel Xeon).", "BoltzTraP2, band interpolation and Boltzmann transport, 3 runs (11 atoms, 10 bands): from 12 s (246 irreducible k-points) to 18 s (444 irreducible k-points) on 4 vCPUs (Intel Xeon), summing to 44 s.", "BoltzTraP2, band interpolation and search for valleys (11 atoms, 10 bands, 126 irreducible k-points): 3 s on 4 vCPUs (AMD EPYC).", "Together these used 35 vCPU-minutes."]}}